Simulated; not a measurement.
{"formula": "BaPt2Sn2", "space_group": "P2_1/m", "property": "Mössbauer parameters", "of": {"nucleus": "119Sn"}, "method": {"name": "r²SCAN", "program": "dft", "known_error": "In our tests its isomer shifts missed 27 measured ones by 0.12 mm/s on average, and its splittings were typically a quarter off, and too large for tin(II)."}, "notes": ["The parameters are for atoms at rest. Velocities are for the γ ray of 23.87 keV. The splitting has the sign of eQVzz, for the excited level's tabulated quadrupole moment Q of −132 mb (Stone, IAEA, INDC(NDS)-0833, 2021). A site's number counts its element's sites in the structure's order.", "The isomer shift is against CaSnO₃ or SnO₂, from the density at the nucleus by a straight line that is fitted to the measured shifts of 27 sites. How well it ranks similar crystals hasn't been tested.", "Spin–orbit coupling is left out, which can move the gradients at and beside Pt and Sn. In our tests it moved some heavy elements' by next to nothing, and Bi's in Bi₂Se₃ by over half."], "values": {"sites": {"Sn1": {"isomer_shift_mm_per_s": 1.8, "quadrupole_splitting_mm_per_s": -0.52, "Vzz_1e21_V_per_m2": 5.84, "asymmetry": 0.66, "Vzz_axis": "towards a neighbouring Pt"}, "Sn2": {"isomer_shift_mm_per_s": 1.87, "quadrupole_splitting_mm_per_s": 0.88, "Vzz_1e21_V_per_m2": -10.5, "asymmetry": 0.24, "Vzz_axis": "at 61° to its shortest bond (to Pt)"}}, "mean_isomer_shift_mm_per_s": 1.83}, "structure": {"cell": {"a": 4.856, "b": 4.75, "c": 10.528, "beta": 92.37}, "sites": [["Ba", "2e", 0.2362, 0.25, 0.2469], ["Pt", "2e", 0.266, 0.25, 0.6259], ["Pt", "2e", 0.8168, 0.25, 0.0048], ["Sn", "2e", 0.3024, 0.25, 0.8866], ["Sn", "2e", 0.7549, 0.25, 0.5009]], "relaxed_in": "r²SCAN", "starting_structure": "a calculated one from the Open Quantum Materials Database"}, "ground_state": {"method": "r²SCAN", "program": "dft", "energy_above_hull_meV_per_atom": 0, "magnetic_order": "none"}, "notes_on_the_results": {"notes": ["By Löwdin's projections, Sn1's valence shell holds 1.42 s and 2.68 p electrons, of which the p orbital along the axis of Vzz holds 0.86 electrons, and the two across it 0.91 each on average; Sn2's valence shell holds 1.41 s and 2.63 p electrons, of which the p orbital along the axis of Vzz holds 0.98 electrons, and the two across it 0.83 each on average. These counts move charge from anions to cations, so they compare only between sites with like neighbours, and to about 0.03 electron. In our tests an imbalance of under 0.2 electron followed the gradient poorly. In a few test crystals an s electron was worth about +3.6 mm/s of shift, and a p electron −0.4."]}, "run_times": {"this_property": ["r²SCAN single point with electric field gradients, 2 runs (10 atoms): 22 s (756 k-points) and 41 s (1,690 k-points) on 16 vCPUs (AMD EPYC).", "r²SCAN single point (10 atoms, 360 k-points): 19 s on 16 vCPUs (AMD EPYC).", "Together these used 22 vCPU-minutes."]}}